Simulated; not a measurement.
{"step": "IrO* → Ir* + O*", "face": "Ir(100)", "about": "Part of a network of reactions for the thermal atomic layer deposition of Ir on itself. The slab was cut from the crystal at rev-vdW-DF2's lattice (a = 3.859 Å), and is 7.7 Å thick, with its lowest 60% of atoms held. In rev-vdW-DF2 its surface energy is 22% above that of the lowest face that was tried, (111). In rev-vdW-DF2's tests of this slab with Cl, CO and an adatom, a finer k-mesh than the energies' moved an energy of adsorption by up to 0.009 eV (0.5%), a wider cell (where the site was the same) by 0.02 eV (0.9%), and more held layers by 0.06 eV (3.3%), where the percentages are of those energies' mean size. This face is as it was cut. A real clean Ir(100) takes on a denser, nearly hexagonal top layer, which many adsorbates undo, and which wasn't calculated.", "method": "Plane-wave PAW DFT in our DFT code. rev-vdW-DF2 made the structures and vibrations, from starts that learned potentials proposed, and r²SCAN+rVV10, optB88-vdW and RPBE are single points on those structures. optB88-vdW is close kin to rev-vdW-DF2, so their agreement shows little, and RPBE has no dispersion, so it binds large fragments too weakly. A star marks what is adsorbed. Each fragment is alone in its cell on a clean face, where a film that grows is crowded and rough. Energies are electronic, with no zero-point energy unless they say so. The slab is Ir80, with its lowest 48 atoms held, in a cell of 1.19 nm² by 22.5 Å, with a dipole correction. Its k-mesh is 2×2 shifted for structures and 3×3 shifted for energies, which are extrapolated from a Gaussian smearing of 0.2 eV. Each energy had a search for lower electronic states. rev-vdW-DF2's also tested for a magnet, and the other methods have spin only where it found one. Wavenumbers are with the slab held still, so by the reduced mass the stretch of a bond to one of its atoms is too low, by up to about half where that atom is much the lighter. Reactants and products are each at their lowest found, and apart, from runs that aren't among those timed here. Atoms count as bonded within 1.22 times the sum of their covalent radii plus 0.1 Å, and hollows of different stacking aren't told apart.", "search": "The learned potential PET-MAD began 18 scans and 40 guesses with the bonds half made, and refined the lowest, which it also tried at 24 other places. Another learned potential climbed from 32 copies of the lowest tops. DFT tried 1 of the lowest paths, and a lower one may exist. Moves between sites and conformers are taken to be faster than the step. One calculator jumped between all these structures, which is the likely cause of any warning on its trajectory's energy.", "known_errors": ["Against 15 barriers of small molecules on Ru, Rh, Ir and NiAl, derived from measurements (three are those of functionals that match molecular beams, one of them RPBE), the mean absolute error was 0.41 eV (46% of the mean size) in rev-vdW-DF2, 0.50 (55%) in r²SCAN+rVV10, 0.35 (39%) in optB88-vdW and 0.16 (18%) in RPBE. On average rev-vdW-DF2 put the 7 from the gas 0.56 eV (77%) too low, the 5 splittings on the surface 0.29 eV (31%) too low and the 3 recombinations 0.28 eV (22%) too high. In rev-vdW-DF2, 29 differences between them of over 0.2 eV (0.87 on average) were 58% off, and 86% had the right sign. So rev-vdW-DF2 missed our pass mark (0.2 eV and 25%, with differences under 50% off and 85% right in sign). RPBE met it. Trends between faces are barely tested. No measured case had a halogen, a precursor or a large ligand, or was on Mo or a silicide.", "In all 26 whole reactions that were checked against tabulated enthalpies (of metal halides, carbonyls and RuO₄), all four methods put the way from the gaseous precursor to the film too far uphill, by a mean 1.6 to 1.9 eV a molecule (47% to 57% of the mean size). Their spread doesn't show this error, and how it's shared among the steps is unknown.", "A random 162 steps were searched again on PET-MAD alone, about three times as hard and from another seed. In rev-vdW-DF2 its top was over 0.1 eV lower (about 14% of a typical barrier) in 24, and that much higher in 11. Only 10 of the lower ones were converged saddles that lead to the products, and those were at most 0.5 eV lower.", "As a test of the program alone, VASP made r²SCAN+rVV10 single points on the same structures for 1099 steps of smaller fragments without spin. Its barriers differed from our DFT code's by a mean 0.004 eV (0.6% of their mean size), and by at most 0.03."], "outcome": "The top is a saddle that was converged on DFT's forces, with a negative curvature along its mode. DFT relaxations from its two sides gave the structures before and after it. Those could stop at 0.05 eV/Å, so either may be a shelf and no true minimum.", "top_above_the_reactants_eV": {"rev-vdW-DF2": 1.67, "r²SCAN+rVV10": 1.69, "optB88-vdW": 1.64, "RPBE": 2.0, "range": "0.36 eV, 21% of their mean size (0.05 eV without RPBE)"}, "reaction_energy_eV": {"rev-vdW-DF2": 0.91, "r²SCAN+rVV10": 0.91, "optB88-vdW": 0.85, "RPBE": 1.16, "range": "0.31 eV, 32% of their mean size (0.06 eV without RPBE)", "signs": "agree"}, "rates": {"about": "By transition-state theory, at kT/h over the highest in free energy of the top and the two sides, with no tunnelling, diffusion or count of equivalent paths. Where two fragments meet, a constant is per site, and is to be multiplied by both coverages. The adsorbate's atoms vibrate harmonically on a rigid slab, with imaginary modes and those under 50 cm⁻¹ raised to that, which understates the entropy of what is loosely bound.", "°C": [200, 300, 400], "forward": {"rev-vdW-DF2_zero_point_change_to_the_top_eV": -0.04, "rev-vdW-DF2_prefactor_over_the_top_at_300_°C_per_s": "3.9e+12", "log10_rate_constant_per_s": {"rev-vdW-DF2": [-4.9, -1.8, 0.4], "r²SCAN+rVV10": [-5.0, -1.9, 0.2], "optB88-vdW": [-4.5, -1.5, 0.6], "RPBE": [-8.4, -4.7, -2.1], "range": [3.9, 3.2, 2.7], "range_without_RPBE": [0.5, 0.4, 0.4]}}, "backward": {"rev-vdW-DF2_zero_point_change_to_the_top_eV": -0.03, "rev-vdW-DF2_prefactor_over_the_top_at_300_°C_per_s": "6.0e+12", "log10_rate_constant_per_s": {"rev-vdW-DF2": [4.9, 6.3, 7.3], "r²SCAN+rVV10": [4.8, 6.2, 7.2], "optB88-vdW": [4.6, 6.1, 7.1], "RPBE": [4.1, 5.7, 6.7], "range": [0.8, 0.6, 0.6], "range_without_RPBE": [0.3, 0.2, 0.2]}}}, "in_rev-vdW-DF2": {"apart": {"IrO*": "Ir to 4 Ir", "Ir*": "Ir to 4 Ir", "O*": "O to 2 Ir"}, "along_the_path": {"before": {"eV_against_the_top_on_the_structures_mesh": -0.42, "parting_Ir1–O2_Å": 1.98, "bonded": "Ir to 4 Ir; O to 2 Ir"}, "top": {"eV_against_the_top_on_the_structures_mesh": 0.0, "parting_Ir1–O2_Å": 2.67, "bonded": "Ir to 4 Ir; O to 2 Ir"}, "after": {"eV_against_the_top_on_the_structures_mesh": -0.58, "parting_Ir1–O2_Å": 3.28, "bonded": "Ir to 4 Ir; O to 2 Ir"}}, "at_the_top": {"bonds_to_the_slab_Å": {"Ir1–Ir(s)": [2.49, 2.51, 2.6, 2.62], "O2–Ir(s)": [2.05, 2.15]}, "bader_charge_e": -0.79, "bader_charges_e": {"Ir1": -0.01, "O2": -0.78}, "work_function_eV": {"clean": 5.81, "with_it": 5.53}, "d_band_centre_of_the_bonded_atoms_when_clean_eV": -2.02, "largest_move_of_a_slab_atom_Å": 0.13, "wavenumbers_cm-1": "149i 97 102 154 202 436", "structure_Å": "Ir1 0.00 0.00 1.70; O2 -2.62 0.13 1.23; Ir(s) -1.55 -1.36 0.11; Ir(s) -1.51 1.43 0.10; Ir(s) 1.27 -1.39 0.07; Ir(s) 1.27 1.42 0.06"}}, "run_times": ["a search for a fragment's poses with the learned potential PET-MAD (82 atoms): 156 s on 16 vCPUs (AMD EPYC).", "a search for a step's saddles with the learned potential PET-MAD (82 atoms): 1,860 s on 16 vCPUs (Intel Xeon).", "rev-vdW-DF2 search for a saddle and its ends in our DFT code, with the learned potential PET-MAD choosing the steps (82 atoms): 605 s on 16 vCPUs (AMD EPYC).", "rev-vdW-DF2 relaxation of a slab in our DFT code (80 atoms): 58 s on 16 vCPUs (Intel Xeon).", "rev-vdW-DF2 single point on a slab in our DFT code, with a search for lower electronic states, 3 runs (80 to 82 atoms): 42 to 414 s each on 16 vCPUs (AMD EPYC).", "r²SCAN+rVV10 single point on a slab in our DFT code, with a search for lower electronic states, 2 runs (80 to 82 atoms): 184 to 259 s each on 16 vCPUs (AMD EPYC).", "optB88-vdW single point on a slab in our DFT code, with a search for lower electronic states, 2 runs (80 to 82 atoms): 48 to 99 s each on 16 vCPUs (AMD EPYC, Intel Xeon).", "RPBE single point on a slab in our DFT code, with a search for lower electronic states, 2 runs (80 to 82 atoms): 84 to 155 s each on 16 vCPUs (Intel Xeon).", "searches for saddles and their ends with a learned potential, and not DFT (82 atoms): 17 s on one shared H100.", "rev-vdW-DF2 force constants of an adsorbate by finite differences in our DFT code (82 atoms): 214 s on 16 vCPUs (AMD EPYC)."]}